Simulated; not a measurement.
{"formula": "Na3LaPa2Te6", "space_group": "C2/m", "property": "relaxed structure and formation energy", "method": {"name": "r²SCAN+rVV10", "program": "dft", "known_error": "On compounds of Pa to Cm in our tests, with or without rVV10, it missed over 50 measured formation enthalpies by 0.07 to 0.08 eV per atom and 147 volumes by 2.2% on average. Its competing phases and elements may have used any of our builds. Put on one zero, their energies agreed within 0.13 meV per atom in nine of ten, but about one magnetic run in fifty ended in another state."}, "notes": ["A learned potential took the relaxation's first steps, and DFT finished it. No distortion of lower symmetry was looked for, except any that an order of spins or orbitals brings, so the crystal may be unstable against one.", "The values with spin–orbit coupling rest on a further run, with no atom moved and the spins started along c. All the others leave it out. With Pa to Cm we haven't tested the coupling's effect on the formation energy against measurement, and it can differ much between functionals and between programs.", "The hull is built from a list of measured and predicted phases of these elements, in the same method. Most of those were relaxed by a learned potential and then loosely by DFT, which in a few left the potential's cell as it was.", "In our tests the cohesive energies of Th to Cm missed by up to 1 eV per atom.", "The states at the Fermi level are averaged over about 0.1 eV.", "A label such as Na1 counts that element's sites, in the structure's order.", "The formation energy is relative to bcc Na, double hcp La, tetragonal Pa and trigonal Te.", "Our list of phases has no other structure of this formula, so none was compared.", "Few compounds of Pa have been made, so a missing competing phase is likelier than usual.", "A partly filled 5f shell has several states in r²SCAN, and a calculation can end in one that is up to 0.1 eV per atom above the lowest, with another gap and another ranking of the magnetic orders. In our tests, r²SCAN's volumes for metals with moments on uranium, plutonium or americium ran from 6% too small to 15% too large.", "Protactinium has no stable isotope, so this crystal is radioactive.", "DFT can miss strong correlation in the 5f bands of protactinium, so the real states at the Fermi level may be quite different.", "r²SCAN+rVV10 can give a metal moments that are too large, or that the real one lacks, and can choose the wrong order."], "caution": "Some of these results are doubtful; see the notes after them.", "values": {"formation_energy_eV_per_atom": -1.235, "energy_above_hull_meV_per_atom": 35, "cohesive_energy_eV_per_atom": 4.27, "band_gap_eV": 0.0, "states_at_fermi_level_per_eV_per_atom": 0.48, "unenhanced_sommerfeld_coefficient_mJ_per_K2_per_mol_of_atoms": 1.14, "density_g_per_cm3": 6.12, "volume_Å3_per_atom": 32.48, "magnetic_order": "antiferromagnetic", "kind_of_order_is_decided_in_this_method": true, "net_moment_μB_per_formula_unit": 0.0, "formation_energy_with_spin_orbit_eV_per_atom": -1.225, "band_gap_with_spin_orbit_eV": 0.0, "states_at_fermi_level_with_spin_orbit_per_eV_per_atom": 0.64, "dimensions_of_bonding": 3, "is_polar": false, "nearest_neighbours_Å": {"Pa–Te": 3.14, "Na–Te": 3.17, "La–Te": 3.22}, "neighbours": {"Na1": "6 Te (2 at 3.17 and 4 at 3.24 Å) [NaTe₆ octahedron]", "Na2": "6 Te (2 at 3.18, 2 at 3.20 and 2 at 3.25 Å) [NaTe₆ octahedron, angles 86 to 94°]", "La": "6 Te at 3.22 Å [LaTe₆ octahedron]", "Pa": "6 Te (4 at 3.14 and 2 at 3.16 Å) [PaTe₆ octahedron]", "Te1": "2 Pa at 3.14 Å, 3 Na (1 at 3.17 and 2 at 3.20 Å) and 1 La at 3.22 Å", "Te2": "2 Pa at 3.14 and 3.16 Å, 3 Na (1 at 3.18, 1 at 3.24 and 1 at 3.25 Å) and 1 La at 3.22 Å"}, "lowest_mixture_of_other_formulas": [{"formula": "Na2PaTe3", "space_group": "C2/m", "share_of_atoms": 0.7, "formation_energy_eV_per_atom": -1.164, "structure_is_from": "Alexandria"}, {"formula": "NaLa5Te8", "space_group": "I-4", "share_of_atoms": 0.233, "formation_energy_eV_per_atom": -1.824, "structure_is_from": "Alexandria"}, {"formula": "Pa7Te", "space_group": "Fm-3m", "share_of_atoms": 0.049, "formation_energy_eV_per_atom": -0.245, "structure_is_from": "Alexandria"}, {"formula": "Pa2Te3", "space_group": "Pnma", "share_of_atoms": 0.018, "formation_energy_eV_per_atom": -0.994, "structure_is_by_analogy": true}], "energy_above_that_mixture_meV_per_atom": 35}, "structure": {"cell": {"a": 7.798, "b": 13.273, "c": 7.942, "beta": 108.53}, "sites": [["Na", "2a", 0, 0, 0], ["Na", "4g", 0, 0.3358, 0], ["La", "2d", 0, 0.5, 0.5], ["Pa", "4h", 0, 0.1653, 0.5], ["Te", "4i", 0.2427, 0, 0.7472], ["Te", "8j", 0.247, 0.171, 0.255]], "relaxed_in": "r²SCAN+rVV10", "before_relaxation": {"source": "a calculated one from the Alexandria database", "space_group": "C2/m", "cell": {"a": 7.687, "b": 13.318, "c": 8.14, "beta": 108.42}, "sites": [["Na", "2a", 0, 0, 0], ["Na", "4g", 0, 0.3377, 0], ["La", "2d", 0, 0.5, 0.5], ["Pa", "4h", 0, 0.1673, 0.5], ["Te", "4i", 0.2362, 0, 0.7403], ["Te", "8j", 0.2474, 0.1718, 0.2587]]}}, "notes_on_the_results": {"notes": ["Through its 6 Te, each Na shares edges with 6 Na, 2 La and 4 Pa, and corners with 2 La and 4 Pa. Through its 6 Te, La shares edges with 6 Na and 6 Pa, and corners with 6 Na. Through its 6 Te, Pa shares edges with 6 Na, 3 La and 3 Pa, and corners with 6 Na.", "The moments on protactinium are the spins alone, without the orbital moment, which opposes the spin and is usually as large or larger. The real moments on protactinium, and their order, may be quite different, and in many such metals they vanish.", "Spin–orbit coupling's change in the states at the Fermi level is so large that it may come from a sharp peak in the density of states, and is then unreliable."]}, "run_times": {"relaxation_and_ground_state": ["The learned potential PET-MAD, first guess at the structure, which DFT may not use (12 atoms): 11 s on 4 vCPUs (Intel Xeon).", "r²SCAN+rVV10 single point (12 atoms, 3×3×3 k-mesh, spin-polarised): 39 s on 4 vCPUs (Intel Xeon).", "r²SCAN+rVV10 single point, 20 runs: from 9 s (12 atoms, 5×5×5 k-mesh, light settings) to 6.0 min (24 atoms, 144 k-points, spin-polarised) on 16 vCPUs (Intel Xeon), summing to 28 min.", "r²SCAN+rVV10 relaxation, 3 runs (spin-polarised): from 42 s (12 atoms, 96 k-points, 5 steps) to 3.5 min (24 atoms, 144 k-points, 5 steps) on 16 vCPUs (Intel Xeon), summing to 5.5 min.", "r²SCAN+rVV10 single point, 2 runs (spin-polarised, light settings): 2.4 min (24 atoms, 60 k-points) and 3.3 min (12 atoms, 5×5×5 k-mesh) on 16 vCPUs (Intel Xeon).", "r²SCAN+rVV10 single point with band energies (24 atoms, 144 k-points, bands at 119 k-points, spin-polarised): 1.9 min on 16 vCPUs (AMD EPYC).", "r²SCAN+rVV10 single point with density of states (24 atoms, 30 k-points, 240-point k-mesh for the density of states, spin-polarised): 54 s on 16 vCPUs (AMD EPYC).", "r²SCAN+rVV10+SOC single point with density of states (24 atoms, 30 k-points, 240-point k-mesh for the density of states): 6.2 min on 16 vCPUs (Intel Xeon).", "Together these used 13 vCPU-hours."]}}